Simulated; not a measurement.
{"formula": "Mg2SiO4", "space_group": "Fd-3m", "property": "point defect", "of": {"defect": "F on O's site"}, "method": {"name": "HSE06 supercell at one k-point, with the atoms held where r²SCAN left them after a search in PBEsol, and corrected for its size", "program": "VASP 6.6.1, with our DFT code for the band gap and the permittivities, and pydefect 0.10.1 for the correction", "known_error": "Twenty donors' levels were 0.13 eV from measured ones on average, but the eight deeper than 0.1 eV were 0.3 off and the worst 1.2."}, "notes": ["Charges from +1 to −1 were calculated, in a supercell of 84 atoms whose images lie 9.9 Å apart. There, at one mean-value k-point, away from Γ, VASP relaxed eleven defect structures with PBEsol, and then, with r²SCAN, the best at each charge that the defect held. A relaxation stops, often at its first step in the second functional, once it is predicted to gain under 4 meV more in the first or 8 meV in the second, and that gain is counted. One that runs out of steps may have up to 50 meV left. The size correction (after Kumagai and Oba) uses a static permittivity of 7.5.", "Only the nearest neighbours are listed, so longer bonds may be left out.", "The remaining notes are on the crystal's structure and ground state.", "A real form can lie above another if it is made at high pressure or temperature. DFT can also misrank two forms, as r²SCAN puts rutile above anatase, and hcp Co above bcc.", "The gap in r²SCAN is typically 20 to 30% too narrow, by our tests."], "caution": "Some of these results are doubtful; see the notes after them.", "values": {"host_band_gap_eV": 6.98, "stable_charges": [1, 0, -1], "transition_levels": [{"charges": "+1/0", "above_valence_band_eV": 5.6, "below_conduction_band_eV": 1.39}, {"charges": "0/-1", "above_valence_band_eV": 5.61, "below_conduction_band_eV": 1.37}]}, "structure": {"origin_choice": 2, "cell": {"a": 8.061}, "sites": [["Mg", "16c", 0, 0, 0], ["Si", "8b", 0.375, 0.375, 0.375], ["O", "32e", 0.2558, 0.2558, 0.2558]], "relaxed_in": "r²SCAN", "starting_structure": "a calculated one from the Materials Project"}, "ground_state": {"method": "r²SCAN", "program": "our DFT code", "energy_above_hull_meV_per_atom": 55, "magnetic_order": "none"}, "notes_on_the_results": {"notes": ["VASP then ran HSE06 on three of the defect's structures and on the perfect cell, with the atoms held. Those are the states that were stable in r²SCAN or might become so, and the hybrid hasn't tested any other charge. The valence-band top is the perfect cell's highest level, moved by r²SCAN's step from its k-point to the true top, and the gap of 7.0 eV is HSE06's by our DFT code.", "As the Fermi level rises through the gap, the defect's charge goes from +1 to 0, then −1. (+1/0) lies 5.60 eV above the valence-band top and 1.39 eV below the conduction-band bottom. (0/−1) lies 5.61 eV above the valence-band top and 1.37 eV below the conduction-band bottom.", "Counting from the valence-band top, the study from r²SCAN's energies, in the same gap, has (+1/0) at 4.57 eV; (0/−1) unsettled at 6.75 eV. That study's energy at a charge of 0 isn't plain r²SCAN's, whose self-interaction tends to spread a carrier. The trapped electron's energy is taken from its orbital, as calculated in the same structure without that carrier. Not all of that study's levels are settled.", "At a charge of +1, it has 1 Si at 1.78 Å and 3 Mg at 2.24 Å, where O had 1 Si at 1.66 Å and 3 Mg at 2.06 Å. At a charge of 0, with one unpaired electron and 53% of the atoms' spin on one Si, it has 3 Mg at 1.87 Å, where O had 1 Si at 1.66 Å and 3 Mg at 2.06 Å (of which 1 Si is now 2.53 Å away), and lies 0.6 Å off the site. At a charge of −1, it has 3 Mg at 1.92 to 1.96 Å, where O had 1 Si at 1.66 Å and 3 Mg at 2.06 Å (of which 1 Si is now 3.05 Å away), and lies 0.4 Å off the site, and one Si atom has moved 1.0 Å away from the defect's site.", "With self-interaction taken out, the study in r²SCAN traps an electron 2.42 eV from the conduction-band bottom, at a charge of 0. Methods can differ by half an eV or more on such a carrier, even on one structure.", "The charge 0 is stable by only 0.01 eV, which is within this method's error, so it may not be stable at all. HSE06 often makes so wide a gap too narrow, by a few tenths of an eV or, in the widest, by over 2 eV, so levels may lie further from one edge or both than is given, and one just inside the true gap may be missed.", "The remaining notes are on the crystal's structure and ground state.", "The crystal lies 55 meV per atom above another structure of this formula, a measured one (COD 9014297) in space group Pnma."]}, "run_times": {"this_property": ["Our DFT code, r²SCAN single point (14 atoms, 4×4×4 k-mesh): 2 s on 4 vCPUs (AMD EPYC 9R45).", "Our DFT code, HSE06 single point with band energies (14 atoms, 4×4×4 k-mesh, bands at 1 k-point): 18 s on 16 vCPUs (AMD EPYC).", "Our DFT code, r²SCAN single point with band energies (14 atoms, 5×5×5 k-mesh, bands at 4 k-points): 6 s on 4 vCPUs (AMD EPYC).", "Our DFT code, r²SCAN DFPT Γ-point phonons, permittivity and Born charges with their ground state (14 atoms, 4×4×4 k-mesh, further k-points of its own for the field's response): 22 s on 4 vCPUs (AMD EPYC 9R45).", "pydefect, finite-size charge corrections, 16 runs: 2 to 3 s each on 4 vCPUs (AMD EPYC), summing to 38 s.", "Its runs, timed or not, include those on the perfect crystal, and the semilocal search for the defect's structures."]}}